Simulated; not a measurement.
{"formula": "TeO2", "space_group": "P-1", "property": "surface energy and band edges", "of": {"face": "(-1 1 1)", "termination": "O, with O at 0.13 Å and TeO2 at 0.28 Å beneath it as cut"}, "method": {"name": "r²SCAN+rVV10 on a slab, with HSE06 for the band edges that are marked so", "program": "dft", "known_error": "In our tests on ten faces, ionisation energies were on average 0.4 eV off in HSE06 and 0.8 in r²SCAN, and up to 1.1 and 1.7 too low (MgO), and seven faces' affinities 0.3 and 0.4 eV off on average, and up to 0.9 and 1.2; the surface energy is untested."}, "notes": ["Layers, chains or molecules can stay where the learned potential left them, with forces under the limit, so the outer atoms' moves are unsure.", "The cut breaks 5.8 Te–O (1.91 to 2.48 Å) bonds per nm², for the two new faces together.", "The slab is bare and stoichiometric. A learned potential (PET-OMat) chose its cut and starting positions, from which r²SCAN+rVV10 relaxed it, with its middle held. A reconstruction may have been missed.", "The values leave out spin–orbit coupling.", "The remaining notes are on the crystal's structure and ground state.", "The gap in r²SCAN+rVV10 is typically 20 to 30% too narrow, by our tests."], "caution": "Some of these results are doubtful; see the notes after them.", "values": {"surface_energy_J_per_m2": 0.45, "ionisation_energy_eV": 6.02, "electron_affinity_eV": 3.0, "ionisation_energy_hse06_eV": 6.43, "electron_affinity_hse06_eV": 2.68, "gap_at_face_eV": 3.02, "tensile_surface_stress_averaged_over_directions_N_per_m": 0.8, "outer_atoms_move_out_from_slab_middle_A": {"O": -0.18}}, "structure": {"cell": {"a": 5.586, "b": 6.968, "c": 7.85, "alpha": 107.04, "beta": 93.3, "gamma": 109.71}, "sites": [["Te", "2i", 0.034, 0.0363, 0.2492], ["Te", "2i", 0.2563, 0.6741, 0.9727], ["Te", "2i", 0.3824, 0.6327, 0.4132], ["O", "2i", 0.0251, 0.3487, 0.8869], ["O", "2i", 0.0905, 0.332, 0.2644], ["O", "2i", 0.2585, 0.0039, 0.0766], ["O", "2i", 0.2809, 0.0891, 0.4495], ["O", "2i", 0.382, 0.5144, 0.629], ["O", "2i", 0.4724, 0.6759, 0.1706]], "relaxed_in": "r²SCAN+rVV10", "starting_structure": "a calculated one from the Materials Project", "slab": {"atoms": 90, "thickness_A": 19.8, "surface_cell": {"a": 7.31, "b": 9.37, "gamma": 90.4}}}, "ground_state": {"method": "r²SCAN+rVV10", "program": "dft", "energy_above_hull_meV_per_atom": 31, "magnetic_order": "none"}, "notes_on_the_results": {"notes": ["Relaxing forms new Te–O bonds of 1.88 Å in place of severed ones.", "It moves O atoms by up to 1.1 Å, so the values are of a face that has rearranged, and may no longer end as it was cut.", "The remaining notes are on the crystal's structure and ground state.", "The crystal lies 31 meV per atom above another structure of this formula, a measured one (COD 1530871) in space group P4_32_12, whose strongest bonds, judged by their lengths, form a three-dimensional network."]}, "run_times": {"this_property": ["The learned potential PET-OMat, first guess at the structure, which DFT may not use (18 atoms): 9 s on 4 vCPUs (Intel Xeon).", "The learned potential PET-OMat, screening and relaxations of candidate slabs, 3 runs (at most 128 atoms): from 2.3 min (1 face) to 6.0 min (13 faces) on 16 vCPUs (AMD EPYC), summing to 11 min.", "r²SCAN+rVV10 relaxation in a fixed cell, 6 runs (cell with vacuum): from 32 s (72 atoms, 9 k-points, 7 steps) to 2.3 min (90 atoms, 6 k-points, 9 steps) on 16 vCPUs, summing to 6.4 min.", "r²SCAN+rVV10 single point, 12 runs: from 5 s (18 atoms, 54 k-points) to 63 s (90 atoms, 9 k-points, cell with vacuum) on 16 vCPUs, summing to 4.9 min.", "r²SCAN+rVV10 single point with band energies, 3 runs (9 k-points, cell with vacuum): from 53 s (90 atoms, bands at 20 k-points) to 2.1 min (90 atoms, bands at 17 k-points) on 16 vCPUs, summing to 4.0 min.", "r²SCAN+rVV10 single point with band energies, 2 runs (18 atoms, bands at 1 k-point): 8 s (24 k-points) and 9 s (36 k-points) on 4 vCPUs (Intel Xeon).", "HSE06 single point with band energies (18 atoms, 24 k-points, bands at 6 k-points): 24 s on 16 vCPUs (AMD EPYC).", "HSE06 single point, 3 runs (54 atoms, 4 k-points, cell with vacuum): 58 to 92 s each on 16 vCPUs, summing to 3.9 min.", "Together these used 8.2 vCPU-hours.", "These runs were for 3 cuts of its faces together."]}}